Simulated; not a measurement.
{"formula": "Zr3Fe2In3", "space_group": "P-62m", "property": "plasma frequency and Fermi velocity", "method": {"name": "r²SCAN", "program": "The DFT code and BoltzTraP2 26.3.1", "known_error": "In our tests on 28 metals, its plasma frequencies missed the measured ones by 13% in the median and were mostly too high, most of all in the magnets Fe and FeSn, at 1.7 and 2.6 times the measured."}, "notes": ["BoltzTraP2 interpolated the bands from 120 irreducible k-points. The sums over the Fermi surface are at 300 K, without spin–orbit coupling. The plasma frequency is Drude's, unscreened. All electrons are taken to have one mean free path λ, which isn't calculated. Correlations that make electrons heavier are left out.", "These are the figures of the magnetic order that is given, and can change much with that order.", "The remaining notes are on the crystal's structure and ground state.", "r²SCAN puts the magnetic metals Cr, Fe and Co too low in energy beside many of their compounds, so one that has been made can seem unstable, most of all where that element is among its competing phases.", "r²SCAN can give a metal moments that are too large, or that the real one lacks, and can choose the wrong order."], "values": {"plasma_frequency_eV": 3.03, "rms_fermi_velocity_1e5_m_per_s": 4.31, "resistivity_times_mean_free_path_1e-16_ohm_m2": 24.3, "lowest_plasma_frequency_eV": 2.19, "highest_plasma_frequency_eV": 4.23, "resistivity_times_mean_free_path_along_best_axis_1e-16_ohm_m2": 13.1, "resistivity_times_mean_free_path_along_worst_axis_1e-16_ohm_m2": 42.5, "spin_polarisation_of_current_percent": 42}, "structure": {"cell": {"a": 7.319, "c": 3.378}, "sites": [["Zr", "3f", 0.4232, 0, 0], ["Fe", "2d", "1/3", "2/3", 0.5], ["In", "3g", 0.7644, 0, 0.5]], "relaxed_in": "r²SCAN", "starting_structure": "a calculated one from the Alexandria database"}, "ground_state": {"method": "r²SCAN", "program": "dft", "energy_above_hull_meV_per_atom": 91, "magnetic_order": "ferromagnetic"}, "notes_on_the_results": {"notes": ["The plasma frequency is 2.19 eV in the ab plane and 4.23 along c, with a root mean square of 3.03.", "The resistivity times λ is 42.5 × 10⁻¹⁶ Ω m² in the ab plane and 13.1 along c, with a harmonic mean of 24.3.", "The mean plasma frequency is 2.55 eV for the majority spin and 1.62 eV for the minority spin, which add in squares. In these sums the two spins have 0.23 and 0.14 states per eV and atom, with root-mean-square velocities of 4.63 and 3.73 × 10⁵ m/s. With one relaxation time, the current's spin polarisation is 42%, in favour of the majority spin."]}, "run_times": {"this_property": ["r²SCAN single point with band energies, 3 runs (8 atoms, 720 k-points, spin-polarised): from 10 s (bands at 64 k-points) to 73 s (bands at 320 k-points) on 16 vCPUs, summing to 97 s.", "BoltzTraP2, band interpolation and Boltzmann transport, 2 runs (8 atoms, 13 bands): 6 s (64 irreducible k-points) and 8 s (120 irreducible k-points) on 4 vCPUs (AMD EPYC).", "Together these used 27 vCPU-minutes."]}}